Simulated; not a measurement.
{"formula": "Sc2(CO3)3", "space_group": "I2_13", "property": "Seebeck coefficient against doping and temperature", "of": {"carriers": "holes"}, "method": {"name": "Boltzmann equation at a constant relaxation time, on HSE06's bands with spin–orbit coupling, as our own script fitted them to its levels and r²SCAN's", "program": "The DFT code and BoltzTraP2 26.3.1", "known_error": "In our only tests with gaps over 1 eV in r²SCAN, on three oxides and TiCoSb, whose gaps reach 2.2 eV, it fell short of all 14 measured coefficients, typically by a third."}, "notes": ["BoltzTraP2 interpolated the bands from 32 k-points that symmetry leaves distinct, and misses further points near the edges by about 3 meV.", "Each mass is that of one parabolic band with as many holes and the same conductivity or Seebeck coefficient.", "While one sign of carrier conducts, the coefficient depends on how the relaxation time changes with energy, and not on its length. The second set of values has scattering in proportion to the density of states, which in doped crystals missed measurements by more, nearly always falling short, and sometimes had the wrong sign.", "Doping only moves the Fermi level in the static crystal's bands, which is crude at 10²¹ per cm³. Phonon drag and polarons are left out, and whether the crystal can be so doped or so heated isn't calculated.", "The remaining notes are on the crystal's structure and ground state.", "The gap in r²SCAN is typically 20 to 30% too narrow, by our tests."], "caution": "Some of these results are doubtful; see the notes after them.", "structure": {"cell": {"a": 8.806}, "sites": [["Sc", "8a", 0.0421, 0.0421, 0.0421], ["C", "12b", 0.3556, 0, 0.25], ["O", "12b", 0.498, 0, 0.25], ["O", "24c", 0.0173, 0.1249, 0.2824]], "relaxed_in": "r²SCAN", "starting_structure": "a guess, made by putting other elements into another crystal's structure, and relaxing or resizing it with learned potentials"}, "values": {"net_doping_per_cm3": [1e+18, 1e+19, 1e+20, 1e+21], "seebeck_coefficient_microvolt_per_K": {"300 K": [821, 623, 424, 226], "600 K": [874, 675, 477, 278], "900 K": [899, 700, 502, 303]}, "seebeck_coefficient_with_scattering_by_density_of_states_microvolt_per_K": {"300 K": [809, 611, 414, 225], "600 K": [886, 688, 489, 292], "900 K": [909, 710, 512, 313]}, "conductivity_over_relaxation_time_1e18_per_ohm_m_s": {"300 K": [0.0015, 0.015, 0.15, 1.4], "600 K": [0.0011, 0.011, 0.11, 1.0], "900 K": [0.00089, 0.0089, 0.088, 0.87]}, "fermi_level_below_the_valence_band_top_eV": {"300 K": [-0.2, -0.14, -0.08, -0.01], "600 K": [-0.44, -0.32, -0.2, -0.08], "900 K": [-0.69, -0.51, -0.33, -0.15]}, "conductivity_mass_in_electron_masses": {"300 K": [19, 19, 19, 20], "600 K": [26, 26, 26, 27], "900 K": [32, 32, 32, 33]}, "seebeck_mass_in_electron_masses": {"300 K": [13, 13, 13, 12], "600 K": [9.5, 9.5, 9.5, 9.2], "900 K": [7.7, 7.7, 7.7, 7.5]}, "highest_power_factor_over_relaxation_time_1e10_W_per_m_K2_s": {"300 K": 7.1, "600 K": 8.0, "900 K": 8.0}, "doping_at_that_power_factor_per_cm3": {"300 K": 1e+21, "600 K": 1e+21, "900 K": 1e+21}, "seebeck_coefficient_at_that_power_factor_microvolt_per_K": {"300 K": 226, "600 K": 278, "900 K": 303}, "gap_of_these_bands_eV": 6.57}, "ground_state": {"method": "r²SCAN", "program": "dft", "energy_above_hull_meV_per_atom": 0, "magnetic_order": "none"}, "notes_on_the_results": {"notes": ["The holes are so heavy that they may hop rather than move in bands, which the calculation assumes.", "The bands are r²SCAN's, corrected by a fit to HSE06's own levels at 22 k-points. Near the edges the fit misses a point that is left out of it by about 2 meV, on average.", "The bands have a gap of 6.57 eV, against a gap of 5.17 eV in r²SCAN with spin–orbit coupling.", "Within 0.3 eV of their top, the valence bands have maxima at H (one valley, shared by 3 bands of one spin), at H (one valley, in one spin–orbit branch, 0.02 eV lower), at P (2 valleys, 0.02 eV lower), at Γ (one valley, shared by 2 bands, 0.08 eV lower) and further off at other points. Valleys with a barrier of under 15 meV between them count as one. Where the coupling parts the spins, a valley that is named for a point may lie beside it.", "The highest power factor is sought among the dopings of 10¹⁷ to 10²¹ per cm³ that give the coefficient the carriers' own sign, and leave the Fermi level within 0.5 eV of the gap. At 300, 600 and 900 K it is still rising at one of those limits."]}, "run_times": {"this_property": ["r²SCAN+SOC single point with band energies, 4 runs (28 atoms, 3×3×3 k-mesh): from 12 s (bands at 4 k-points) to 52 s (bands at 40 k-points) on 16 vCPUs (Intel Xeon), summing to 2.0 min.", "Gaussian-process model of a hybrid's correction to the bands, 3 runs: 1 to 2 s each on 4 vCPUs (AMD EPYC), summing to 4 s.", "HSE06+SOC single point with band energies, 3 runs (28 atoms, 3×3×3 k-mesh, bands at 6 k-points, light settings): 3.5 to 5.3 min each on 32 vCPUs (Intel Xeon), summing to 12 min.", "BoltzTraP2, band interpolation and Boltzmann transport (28 atoms, 64 bands, 32 irreducible k-points): 10 s on 4 vCPUs (AMD EPYC).", "BoltzTraP2, band interpolation and search for valleys (28 atoms, 64 bands, 32 irreducible k-points): 3 s on 4 vCPUs (AMD EPYC).", "Together these used 7.2 vCPU-hours."]}}